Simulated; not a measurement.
{"formula": "Ba3AlO4", "space_group": "Pnma", "property": "magnetic moments under pressure", "method": {"name": "r²SCAN, from cells of slightly less and more volume with the shape and atoms relaxed, at 0 K", "program": "dft", "known_error": "In our tests of r²SCAN on three strongly magnetic metals, the net moment's fall with pressure was within 12% of the measured one in two of them, but three times too small in YFe₂, and in 29 crystals whose d ln m/d ln V was 1 or more, another meta-GGA found no magnetic order in half, and typically differed by a factor of two in the rest."}, "notes": ["The remaining notes are on the crystal's structure and ground state.", "Without a U, r²SCAN can turn an insulating oxide or halide with moments into a metal.", "r²SCAN can give a metal moments that are too large, or that the real one lacks, and can choose the wrong order."], "caution": "The crystal's structure or ground state is in some doubt; see the notes after the results.", "values": {"log_moment_slope_with_log_volume": 0.34, "hydrostatic_bulk_modulus_GPa": 62.0}, "structure": {"cell": {"a": 10.507, "b": 8.211, "c": 7.282}, "sites": [["Ba", "4c", 0.0366, 0.25, 0.0955], ["Ba", "8d", 0.1629, 0.0264, 0.6039], ["Al", "4c", 0.3951, 0.25, 0.8113], ["O", "4c", 0.231, 0.25, 0.8702], ["O", "4c", 0.4866, 0.25, 0.0173], ["O", "8d", 0.0722, 0.5664, 0.1962]], "relaxed_in": "r²SCAN", "starting_structure": "a calculated one from the Materials Project"}, "ground_state": {"method": "r²SCAN", "program": "dft", "energy_above_hull_meV_per_atom": 0, "magnetic_order": "ferromagnetic", "kind_of_order_is_decided_in_this_method": false}, "notes_on_the_results": {"notes": ["With 2% less and more volume (steps of 0.02 in ln V), and the shape and atoms relaxed, in the same magnetic order, the pressure changes by +1.32 and −1.16 GPa, which is a bulk modulus of 62.0 GPa. Each 1% of volume changes a by 0.37%, b by 0.18% and c by 0.45%.", "The integral of the spin density's size, which is 0.12 μB per atom, changes by −0.61% when squeezed and by +0.74% when stretched, so d ln m/d ln V is 0.34. The net moment changes by −0.006 and +0.007 μB per formula unit.", "The remaining notes are on the crystal's structure and ground state.", "The magnetic order is undecided, since no order with opposed spins was tried."]}, "run_times": {"this_property": ["r²SCAN relaxation in a fixed cell, 8 runs (32 atoms, 144 k-points, spin-polarised): from 60 s (2 steps) to 2.1 min (5 steps) on 16 vCPUs (AMD EPYC), summing to 13 min."]}}